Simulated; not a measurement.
{"formula": "NbV2B6", "space_group": "P6/mmm", "property": "optical response and colour of a metal", "method": {"name": "r²SCAN", "program": "dft", "known_error": "In our tests on 21 metals, its reflectance near 633 nm missed the measured one by 4 percentage points in the median, but by 19 to 28 in copper, TiN and AuAl₂, and in an earlier test by 38 in VN."}, "notes": ["The spectrum is that of independent particles, without local fields or spin–orbit coupling. The free electrons' damping isn't calculated, but taken as 0.1 eV. The transitions between bands are smeared by 0.1 eV, and their lifetimes, which would smooth peaks and dips, are left out.", "A reflectance is a flat surface's at normal incidence, and the colour is that of its mirror reflection in daylight. They and ε are means over polarisations. The film is free-standing and has that mean ε, and the sunlight is AM1.5G. The sphere is far smaller than the wavelength, and a value for a range is a mean over photon energy.", "The lowest plasmon is taken as the first energy at which ε₁ rises through zero with an ε₂ under 2, or under 5 if that zero is sharp."], "values": {"unscreened_plasma_energy_of_free_electrons_eV": 6.03, "least_unscreened_plasma_energy_over_polarisations_eV": 5.55, "polarisation_of_plasmon_and_onset": "along c", "lowest_plasmon_eV": null, "interband_onset_eV": null, "reflectance_percent": {"450 nm": 43, "550 nm": 57, "633 nm": 61, "650 nm": 62}, "permittivity_at_633_nm": {"ε1": -8.0, "ε2": 18}, "interband_ε2": {"0.5 eV": 59, "0.75 eV": 56, "1 eV": 45, "1.25 eV": 30, "1.5 eV": 22, "2 eV": 17, "3 eV": 12, "5 eV": 9.6}, "plasmonic_quality_−ε1/ε2_at_633_nm": 0.44, "colour_CIELAB": {"L*": 80, "a*": 0, "b*": 13, "C*": 13}, "sunlight_absorbed_by_an_opaque_piece_percent": 35, "daylight_through_a_10_nm_film_percent": 29, "width_of_hyperbolic_range_eV": 0.0, "absorption_of_a_small_sphere_in_water_um2_per_um3": {"400 to 700 nm": 18, "700 to 1350 nm": 4.3}, "mean_interband_ε2_from_800_to_2500_nm": 41}, "structure": {"cell": {"a": 5.249, "c": 3.135}, "sites": [["Nb", "1a", 0, 0, 0], ["V", "2c", "1/3", "2/3", 0], ["B", "6k", 0.338, 0, 0.5]], "relaxed_in": "r²SCAN", "starting_structure": "a calculated one from the Alexandria database"}, "ground_state": {"method": "r²SCAN", "program": "dft", "energy_above_hull_meV_per_atom": 32, "magnetic_order": "none"}, "notes_on_the_results": {"notes": ["The free electrons' plasma energy is 6.03 eV (5.6 across c and 6.9 along c). The plasmon is given for light polarised along c, where the crystal conducts best. That polarisation's ε₁ first rises through zero at 3.85 eV, but with an ε₂ of 9.3 that is too damped to count as a plasmon. That polarisation has no plasmon up to 24 eV.", "For light polarised along c, the ε₂ of the transitions between bands is already over 1 at 0.3 eV, the lowest energy that is looked at, so no onset is given.", "At 633 nm, by axis, ε is −5.6 + 14i across c and −13 + 26i along c. Depending on the polarisation, it reflects 57% across c and 68% along c, a contrast of 11 points.", "Between 0.5 and 5 eV, a small sphere of it in water absorbs with its most prominent peak at 2.48 eV, where its cross-section for each volume is 24 μm² per μm³ and ε is −0.75 + 8.5i for the polarisation that absorbs most. By 5 eV that cross-section has risen further, to 43. The sphere's plasmon needs ε₁ near −3.5 and a small ε₂.", "From 4.79 eV to 6.17 eV, ε₁ is negative for one polarisation and positive for another, and that is the widest of several such stretches. But to count as hyperbolic it has to be larger in size than ε₂ in both, and no such range is 0.05 eV wide. Within that stretch it comes nearest at 5.16 eV, where ε is 2.4 + 7.9i across c and −2.9 + 11i along c."]}, "run_times": {"this_property": ["r²SCAN single point with independent-particle optics (9 atoms, 1,134 k-points, 73 bands, k·p interpolation between the k-points): 46 s on 4 vCPUs (AMD EPYC)."]}}